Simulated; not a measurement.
{"formula": "Cs12PaO7", "space_group": "R-3", "property": "electric field gradients and quadrupole couplings", "method": {"name": "r²SCAN+rVV10", "program": "dft", "known_error": "In our tests on 74 crystals, none a known magnet or with a U, 83 quadrupole couplings lay typically 10% from the measured ones, but small ones can be far off, and in four salts with nearly degenerate d orbitals Fe's Mössbauer splittings were mostly 1.6 to 3 times too large."}, "notes": ["The gradients are for atoms at rest. Vzz is the tensor's principal value of largest size. A coupling is the size of eQVzz/h, for the isotope's tabulated quadrupole moment Q (Stone, IAEA, INDC(NDS)-0833, 2021). A site's number counts its element's sites in the structure's order.", "Spin–orbit coupling is left out, which can move the gradients at and beside Pa. In our tests it moved some heavy elements' by next to nothing, and Bi's in Bi₂Se₃ by over half.", "The gradients are those of the magnetic state, whose order, uneven filling of the orbitals or slight distortion can give a site a gradient or an asymmetry that the structure's symmetry forbids. Where it makes a site's atoms differ, the largest is given. An NQR line leaves out the hyperfine field of that order, which would split it.", "The remaining notes are on the crystal's structure and ground state.", "Few compounds of Pa have been made, so a missing competing phase is likelier than usual.", "Without a U, r²SCAN+rVV10 can turn an insulating oxide or halide with moments into a metal."], "caution": "Some of these results are doubtful; see the notes after them.", "values": {"sites": {"Cs1": {"Vzz_1e21_V_per_m2": 7.04, "asymmetry": 0.67, "isotope": "133Cs", "quadrupole_coupling_size_MHz": 0.584, "highest_NQR_line_MHz": 0.119}, "Cs2": {"Vzz_1e21_V_per_m2": -15.6, "asymmetry": 0.92, "isotope": "133Cs", "quadrupole_coupling_size_MHz": 1.29, "highest_NQR_line_MHz": 0.252}, "Pa": {"Vzz_1e21_V_per_m2": null}, "O1": {"Vzz_1e21_V_per_m2": -0.3, "asymmetry": 0.0, "Vzz_axis": "along c", "isotope": "17O", "quadrupole_coupling_size_MHz": 0.185, "highest_NQR_line_MHz": 0.056}, "O2": {"Vzz_1e21_V_per_m2": -0.18, "asymmetry": 0.65, "Vzz_axis": "at 85° to its shortest bond (to Pa)", "isotope": "17O", "quadrupole_coupling_size_MHz": 0.114, "highest_NQR_line_MHz": 0.032}}}, "structure": {"cell": {"a": 17.437, "c": 10.197}, "sites": [["Cs", "18f", 0.0335, 0.1394, 0.3269], ["Cs", "18f", 0.0786, 0.8251, 0.0069], ["Pa", "3a", 0, 0, 0], ["O", "3b", 0, 0, 0.5], ["O", "18f", 0.0282, 0.1161, 0.8788]], "relaxed_in": "r²SCAN+rVV10", "starting_structure": "a guess, made by putting other elements into another crystal's structure, and relaxing or resizing it with learned potentials"}, "ground_state": {"method": "r²SCAN+rVV10", "program": "dft", "energy_above_hull_meV_per_atom": 14, "magnetic_order": "ferromagnetic", "kind_of_order_is_decided_in_this_method": false}, "notes_on_the_results": {"notes": ["In 10²¹ V/m², Vzz comes out as +14.4 (asymmetry 0.00) at Pa. That isn't given as a value, since the f shell may be partly filled, and this calculation can't be relied on for which of its orbitals are filled.", "At O1, a coarser mesh of k-points changes the gradient by 8%.", "By Löwdin's projections, O1's p orbital along the axis of Vzz holds 1.62 electrons, and the two across it 1.63 each on average; O2's p orbital along the axis of Vzz holds 1.62 electrons, and the two across it 1.61 each on average. These counts move charge from anions to cations, so they compare only between sites with like neighbours, and to about 0.03 electron. In our tests an imbalance of under 0.2 electron followed the gradient poorly.", "At Cs1 and Cs2, a coarser mesh of k-points may change the gradient by up to a quarter, or by 0.04 × 10²¹ V/m² where it is small.", "Where the asymmetry is near 1, Vzz's sign and axis say little.", "The remaining notes are on the crystal's structure and ground state.", "The magnetic order is undecided, since a rougher run with opposed spins, which are slight within the atomic spheres, ended near or below parallel spins and wasn't followed up. DFT often gives a metal weak moments that the real one lacks, so this one's may not be real.", "The ground state's Fermi level lies about 1.2 eV above a gap of about 0.4 eV, with 3 electrons between them for every 20 atoms. DFT can miss strong correlation in the 5f bands of protactinium, so the real states at the Fermi level may be quite different."]}, "run_times": {"this_property": ["r²SCAN+rVV10 single point with electric field gradients, 2 runs (20 atoms, spin-polarised): 74 s (5×5×5 k-mesh) and 2.6 min (224 k-points) on 16 vCPUs.", "r²SCAN+rVV10 single point (20 atoms, 5×5×5 k-mesh, spin-polarised): 1.9 min on 16 vCPUs (Intel Xeon).", "Together these used 93 vCPU-minutes."]}}